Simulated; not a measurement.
{"formula": "Ba3Ga2Sb4", "space_group": "C2/c", "property": "effective masses", "method": {"name": "r²SCAN+rVV10 without spin–orbit coupling or phonons, as the bare bands' conductivity masses, averaged over each edge's carriers at 300 K", "program": "The DFT code and BoltzTraP2 26.3.1", "known_error": "In our tests against HSE06 with spin–orbit coupling, r²SCAN's mean masses were 8% off for the electrons of 12 semiconductors and 13% off for the holes of nine, which were mostly too light."}, "notes": ["A carrier's mass is the harmonic mean over directions.", "The distance to the next band is the least at one k-point, among the states within 0.1 eV of the edge.", "Spin–orbit coupling on its heavy atoms can change the masses markedly.", "Coordinates of k are in the reciprocal axes of the conventional cell.", "The remaining notes are on the crystal's structure and ground state.", "Without spin–orbit coupling, a narrow gap in r²SCAN+rVV10 of a compound of Sb, Te, Hg or Tl can be too wide as well as too narrow.", "With spin–orbit coupling a gap in r²SCAN+rVV10 is usually too narrow, so it needn't be nearer the real one than the gap without."], "values": {"electron_mass_mₑ": 0.53, "electron_masses_by_direction_mₑ": {"along b": 0.31, "at 22° from [101]": 0.68, "at 15° from [10−1]": 0.98}, "electron_density_of_states_mass_mₑ": 0.87, "effective_density_of_conduction_states_at_300_K_per_cm3": 2.1e+19, "conduction_bottom_at": "near k = (0.42, 0, 0.04)", "distance_to_the_next_conduction_band_eV": 0.01, "hole_mass_mₑ": 0.34, "hole_masses_by_direction_mₑ": {"at 6° from c": 0.17, "at 6° from the normal to the bc plane": 0.63, "along b": 0.81}, "hole_density_of_states_mass_mₑ": 0.41, "effective_density_of_valence_states_at_300_K_per_cm3": 6.5e+18, "valence_top_at": "Γ", "distance_to_the_next_valence_band_eV": 0.32}, "structure": {"cell": {"a": 14.946, "b": 11.566, "c": 7.437, "beta": 90.32}, "sites": [["Ba", "4e", 0, 0.1029, 0.25], ["Ba", "8f", 0.1244, 0.3757, 0.5369], ["Ga", "8f", 0.2038, 0.1178, 0.9278], ["Sb", "8f", 0.1209, 0.321, 0.0238], ["Sb", "8f", 0.1577, 0.0838, 0.5837]], "relaxed_in": "r²SCAN+rVV10", "starting_structure": "a calculated one from the Alexandria database"}, "ground_state": {"method": "r²SCAN+rVV10", "program": "dft", "energy_above_hull_meV_per_atom": 46, "magnetic_order": "none"}, "run_times": {"this_property": ["r²SCAN+rVV10 single point with band energies, 6 runs (18 atoms, 48 k-points): from 20 s (bands at 30 k-points) to 57 s (bands at 320 k-points) on 16 vCPUs (AMD EPYC), summing to 4.5 min.", "BoltzTraP2, band interpolation and Boltzmann transport (18 atoms, 7 bands, 717 irreducible k-points): 16 s on 4 vCPUs (AMD EPYC).", "Together these used 72 vCPU-minutes."]}}